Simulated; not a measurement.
{"formula": "C7H11NO4S", "space_group": "P-1", "property": "band gap under pressure", "method": {"name": "r²SCAN+rVV10, from cells of slightly less and more volume with the shape and atoms relaxed, at 0 K", "program": "dft", "known_error": "In our tests of r²SCAN on nine mostly stiff crystals without moments, the gap's dE/d ln V was on average 1.0 eV from the measured one and its dE/dP 7 meV per GPa, though a soft crystal's error per GPa can be many times that."}, "notes": ["Its molecules, chains or layers are only weakly bound to one another, so the modulus, and any slope per GPa, is rough.", "The remaining notes are on the crystal's structure and ground state.", "In a crystal of molecules, the gap in r²SCAN+rVV10 was typically 35 to 45% narrower than by G₀W₀ in our tests."], "values": {"gap_slope_with_pressure_meV_per_GPa": -88.9, "gap_slope_with_log_volume_eV": 1.27, "least_direct_gap_slope_with_log_volume_eV": 1.27, "hydrostatic_bulk_modulus_GPa": 14.2}, "structure": {"cell": {"a": 5.847, "b": 8.475, "c": 8.67, "alpha": 92.41, "beta": 97.47, "gamma": 96.28}, "sites": [["C", "2i", -0.0004, 0.2301, 0.3238], ["C", "2i", 0.0753, 0.7008, 0.3735], ["C", "2i", 0.1142, 0.2184, 0.6028], ["C", "2i", 0.1483, 0.1862, 0.4487], ["C", "2i", 0.1911, 0.694, 0.6474], ["C", "2i", 0.2293, 0.6584, 0.4957], ["C", "2i", 0.2725, 0.1688, 0.7372], ["H", "2i", -0.0316, 0.5886, 0.1549], ["H", "2i", 0.0323, 0.2064, 0.2053], ["H", "2i", 0.1492, 0.761, 0.1524], ["H", "2i", 0.1777, 0.0901, 0.81], ["H", "2i", 0.2493, 0.5912, 0.2143], ["H", "2i", 0.2965, 0.1262, 0.4264], ["H", "2i", 0.3372, 0.8803, -0.0069], ["H", "2i", 0.2777, 0.022, 0.0934], ["H", "2i", 0.3559, 0.2711, 0.8127], ["H", "2i", 0.3741, 0.5958, 0.4731], ["H", "2i", 0.4075, 0.1052, 0.6962], ["O", "2i", 0.2189, 0.9146, 0.0531], ["O", "2i", 0.2473, 0.5688, 0.9161], ["O", "2i", 0.5197, 0.7933, 0.873], ["O", "2i", 0.4662, 0.4627, 0.2626], ["N", "2i", 0.1125, 0.6589, 0.2148], ["S", "2i", 0.3889, 0.6428, 0.8052]], "relaxed_in": "r²SCAN+rVV10", "starting_structure": "a measured one from the Crystallography Open Database"}, "ground_state": {"method": "r²SCAN+rVV10", "program": "dft", "energy_above_hull_meV_per_atom": 142, "band_gap_eV": 4.39, "magnetic_order": "none"}, "notes_on_the_results": {"notes": ["With 2% less and more volume (steps of 0.02 in ln V), and the shape and atoms relaxed, the pressure changes by +0.31 and −0.26 GPa, which is a bulk modulus of 14.2 GPa. Each 1% of volume changes a by 0.49%, b by 0.28% and c by 0.24%, and the angles too.", "The r²SCAN+rVV10 gap changes by −26 meV when squeezed and by +24 meV when stretched, so dE/d ln V is 1.27 eV and dE/dP is −88.9 meV per GPa.", "The gap stays direct, so the least direct gap has nearly the same slope.", "The remaining notes are on the crystal's structure and ground state.", "Its volume ends 6% smaller than in the measured structure from which it began. The calculation leaves out thermal and zero-point expansion."]}, "run_times": {"this_property": ["r²SCAN+rVV10 relaxation in a fixed cell, 11 runs (48 atoms, 112 k-points): from 32 s (2 steps) to 2.5 min (10 steps) on 16 vCPUs, summing to 14 min.", "r²SCAN+rVV10 single point with band energies, 3 runs (48 atoms, 24 k-points, bands at 81 k-points): 13 to 18 s each on 16 vCPUs, summing to 48 s.", "Together these used 3.9 vCPU-hours."]}}